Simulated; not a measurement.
{"formula": "HoAuPb", "space_group": "F-43m", "property": "band gap", "method": {"name": "HSE06, without phonons or spin–orbit coupling", "program": "our DFT code", "known_error": "In our tests HSE06 closed several narrow gaps, of up to 0.3 eV, and an optical one of 0.75 eV. A zero can also be false where the real crystal has a lower symmetry."}, "notes": ["The remaining notes are on the crystal's structure and ground state.", "Ho is calculated as trivalent, with its 4f electrons held in the core, so their moment and levels are left out. Its PAW file is pslibrary's, regenerated with an added f projector that was set by agreement with VASP.", "The ground state's values with spin–orbit coupling are our DFT code's without it, plus the changes that VASP finds in r²SCAN, since our DFT code can't add it with our PAW files that hold 4f electrons in the core."], "caution": "Some of these results are doubtful; see the notes after them.", "values": {"band_gap_eV": 0.0}, "structure": {"cell": {"a": 6.756}, "sites": [["Ho", "4a", 0, 0, 0], ["Au", "4c", 0.25, 0.25, 0.25], ["Pb", "4b", 0.5, 0.5, 0.5]], "relaxed_in": "r²SCAN", "starting_structure": "a measured one from the Crystallography Open Database"}, "ground_state": {"method": "r²SCAN", "program": "our DFT code", "energy_above_hull_meV_per_atom": 0, "band_gap_eV": 0.0, "band_gap_with_spin_orbit_eV": 0.0, "magnetic_order_without_4f_moments": "none"}, "notes_on_the_results": {"notes": ["The bands touch, cross or nearly do, so any gap is under 0.05 eV.", "The band edges aren't followed once the gap has closed, so how far the bands overlap or have crossed is unknown.", "With spin–orbit coupling a gap may open where bands touch or cross.", "The remaining notes are on the crystal's structure and ground state.", "The ground state's bands, in r²SCAN, touch or overlap only slightly, and that functional can close a real gap."]}, "run_times": {"this_property": ["Our DFT code, HSE06 single point with band energies (3 atoms, 6×6×6 k-mesh, bands at 2 k-points): 29 s on 16 vCPUs (AMD EPYC)."]}}